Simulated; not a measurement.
{"formula": "La3InC", "space_group": "Pm-3m", "property": "optical response and colour of a metal", "method": {"name": "r²SCAN", "program": "dft", "known_error": "In our tests on 21 metals, its reflectance near 633 nm missed the measured one by 4 percentage points in the median, but by 19 to 28 in copper, TiN and AuAl₂, and in an earlier test by 38 in VN."}, "notes": ["The spectrum is that of independent particles, without local fields or spin–orbit coupling. The free electrons' damping isn't calculated, but taken as 0.1 eV. The transitions between bands are smeared by 0.1 eV, and their lifetimes, which would smooth peaks and dips, are left out.", "A reflectance is a flat surface's at normal incidence, and the colour is that of its mirror reflection in daylight. They and ε are means over polarisations. The film is free-standing and has that mean ε, and the sunlight is AM1.5G. The sphere is far smaller than the wavelength, and a value for a range is a mean over photon energy.", "r²SCAN misplaces the f levels of La, so the transitions from or to them are unreliable.", "The lowest plasmon is taken as the first energy at which ε₁ rises through zero with an ε₂ under 2, or under 5 if that zero is sharp. The strongest peak of energy loss can lie far higher."], "structure": {"cell": {"a": 5.252}, "sites": [["La", "3c", 0, 0.5, 0.5], ["In", "1a", 0, 0, 0], ["C", "1b", 0.5, 0.5, 0.5]], "relaxed_in": "r²SCAN", "starting_structure": "a calculated one from the Materials Project"}, "values": {"unscreened_plasma_energy_of_free_electrons_eV": 2.1, "lowest_plasmon_eV": 7.35, "interband_onset_eV": null, "reflectance_percent": {"450 nm": 46, "550 nm": 49, "633 nm": 54, "650 nm": 54}, "permittivity_at_633_nm": {"ε1": -0.4, "ε2": 20}, "interband_ε2": {"0.5 eV": 27, "0.75 eV": 24, "1 eV": 21, "1.25 eV": 25, "1.5 eV": 20, "2 eV": 19, "3 eV": 8.7, "5 eV": 7.8}, "plasmonic_quality_−ε1/ε2_at_633_nm": 0.02, "colour_CIELAB": {"L*": 76, "a*": 3, "b*": 5, "C*": 6}, "sunlight_absorbed_by_an_opaque_piece_percent": 50, "daylight_through_a_10_nm_film_percent": 30, "absorption_of_a_small_sphere_in_water_um2_per_um3": {"400 to 700 nm": 20, "700 to 1350 nm": 5.5}, "mean_interband_ε2_from_800_to_2500_nm": 23}, "ground_state": {"method": "r²SCAN", "program": "dft", "energy_above_hull_meV_per_atom": 5, "magnetic_order": "none"}, "notes_on_the_results": {"notes": ["The mean ε₁ first rises through zero at 0.46 eV, but with an ε₂ of 32 that is too damped to count as a plasmon. The lowest zero that is sharp, or has little loss, is the plasmon at 7.35 eV.", "Up to 8 eV, the mean ε₂ of the transitions between bands has local peaks of 13 at 4.6 eV, 3.8 at 6.4 eV and 4.4 at 7.8 eV. It is already over 1 at 0.3 eV, the lowest energy that is looked at, so no onset is given. A clear window, in which it stays under 1 just above the plasmon, is looked for only where the plasmon lies under 5 eV.", "Between 0.5 and 5 eV, a small sphere of it in water absorbs with its most prominent peak at 3.87 eV, where its cross-section for each volume is 42 μm² per μm³ and ε is 0.80 + 7.1i. By 5 eV that cross-section has risen further, to 67. The sphere's plasmon needs ε₁ near −3.5 and a small ε₂."]}, "run_times": {"this_property": ["r²SCAN single point with independent-particle optics (5 atoms, 500 k-points, 76 empty bands): 90 s on 4 vCPUs (AMD EPYC)."]}}